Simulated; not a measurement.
{"film": "amorphous In–Ga–Zn oxide (In:Ga:Zn = 3:1:1)", "defect": "an oxygen vacancy", "method": "Plane-wave PAW DFT in VASP 6.6.1, with the potentials In_d, Ga_d_GW, Zn, O and H, at 450 eV, in a periodic amorphous cell of about 72 metal atoms, made self-consistent at the one k-point (¼, ¼, ¼). Each run begins with a rough one in PBEsol, which in a charged cell gives a BRMIX warning, as it starts from neutral atoms. Every run is a single point at a structure that r²SCAN relaxed in our DFT code, in a cell that a learned potential had quenched. A defect's structure is a minimum from a search about one site. It needn't be the lowest there, nor its charge the stable one. The cell has one defect for about 100 O, and a uniform background cancels any charge. Its O are matched to the perfect film's by the least movement, which also names any vacant site, and a distance from the defect is from the nearest of that site and its H. The O K edge is the absorption of X-rays by one O's 1s electron, in the dipole approximation, as the mean of three polarisations. The cell is made self-consistent, without spin, with a whole 1s electron or half of one taken from that O and from the cell, in the meta-GGA r²SCAN or LAK. With that density held, the empty levels are found at four special k-points. A line's energy is its level, plus the cost in total energy of the whole hole in the same functional, plus one constant for each method, which puts crystalline ZnO's highest peak at 537.6 eV, the median of seven published spectra, which span 1.1 eV. Lines are Gaussians, 1 eV wide at half height, and there are no vibrations or excitations of a second electron. Everything is for 528 to 548 eV. The edge is where the cross-section first reaches 0.25 Mb, the mean energy is weighted by it, and a peak is a maximum that stands out by 3% of the highest. An initial-state shift is the depth of r²SCAN's 1s level with no hole, less the mean in the perfect cell. For that, the levels of the half of the atoms that lie furthest from the defect are aligned with the perfect cell's. The O is the hydroxyl's, or at a vacancy the one within 4 Å whose level the vacancy changes most, up or down. It's compared with the O at the same site of the perfect film. A film's spectrum would be the mean over all its O. In, Ga and Zn count as bonded to O within 2.65, 2.35 and 2.5 Å, and to H within 2.45, 2.2 and 2.25, and H to O within 1.3.", "film's_making": "The film is modelled by 8 cubic, periodic and stoichiometric cells of 168 atoms, with no surface and no hydrogen of their own. A learned potential cooled each from a melt, at 10 K/ps from 1,900 to 700 K, at no pressure. r²SCAN relaxed the cells to zero pressure, though a cube keeps a shear stress of about 1 GPa, and aged them: it put a vacancy (neutral, and +2) or a proton at each O, or a hydride beside each metal atom, relaxed, undid that and relaxed again, and kept any form that was over 0.04 eV lower with no O–O or metal–metal bond. A wider search can still find lower ones. A sputtered or ALD film isn't made so, and its structure may differ.", "known_errors": "At three sites in r²SCAN with a whole hole, a 3×3×3 mesh in place of the four k-points changed the cross-section by 1% on average, and moved the edge and peaks by at most 0.1 eV, though a faint peak can come or go. No larger cell was tried, and no second code has repeated a spectrum.", "lab_check": "Six measured peaks of crystalline β-Ga₂O₃, In₂O₃ and Mg(OH)₂ were compared with our nearest ones. On the scale that we had fixed beforehand, from the highest peaks of ZnO and MgO, r²SCAN's with a whole hole were 1.0 eV off on average, or 30% of the peaks' spacing, which misses our bar of 15%. That matched different peaks of MgO, so after seeing the spectra we set the scale here on ZnO alone. On it the miss is 0.5 eV (15%) with a whole hole in either functional, which is no fresh test. Half a hole does as well on the oxides, but gives no separate first peak in the hydroxide. The heights weren't checked, and we found no measured spectrum of a film like these or of a defect.", "series": "O K edges: oxygen vacancies in amorphous In–Ga–Zn oxide (In:Ga:Zn = 3:1:1)", "cell": {"name": "cell 8, site 148", "atoms_with_no_defect": "In42 Ga14 Zn14 O98", "side_Å": 12.97, "film's_density_g/cm³": 6.27}, "charge": "0", "metals_about_the_vacant_site_in_the_perfect_film": "InGa2", "atoms_within_4_Å_of_the_defect_or_described_below,_by_their_numbers_in_this_cell,_xyz_in_Å": "the vacant site: 0.00 0.00 0.00; In 21: 0.91 -0.78 0.73; Ga 50: -1.18 1.15 0.78; Ga 55: -0.70 0.11 -2.15; O 166: -1.92 -0.85 -1.09; O 150: -1.27 1.86 -1.11; O 90: 2.74 0.16 0.21; O 161: 0.28 -2.76 0.00; O 114: 1.03 1.04 -2.40; O 84: -1.12 0.64 2.75; O 141: 0.17 -1.58 -2.61; O 116: 1.35 2.76 0.19; O 140: 1.67 -0.96 2.68; O 77: -3.12 0.73 1.01; In 39: -1.32 -2.77 -1.62; O 133: -1.23 2.94 1.40; In 30: 2.97 -0.13 -1.84; In 0: 0.43 3.16 -1.60; O 132: -1.57 -2.18 2.59; Zn 68: -1.11 -3.36 1.23; O 153: 2.94 -2.21 -1.25; In 4: -2.90 -0.63 2.58; O 91: -1.91 0.84 -3.37; In 36: 3.28 2.20 0.51", "about_this_form": ["In r²SCAN this form's highest filled level lies over the conduction edge or within 0.3 eV of it, so in a larger cell the band may take its electrons."], "O": "atom 153", "is": "the most changed O within 4 Å", "neighbours_(and_how_many_O_each_metal_has)": "In at 2.03 Å (5 O), In at 2.04 Å (5 O), In at 2.16 Å (6 O)", "from_the_defect_Å": 3.88, "in_the_perfect_film": "In at 2.09 Å (6 O), In at 2.10 Å (5 O), In at 2.29 Å (6 O), In at 2.29 Å (5 O)", "moved_from_there_Å": 0.24, "initial-state_shift_in_r²SCAN_eV": -0.6, "of_which_the_change_from_the_perfect_film_eV": -0.6, "absorption_in_the_perfect_film": {"cross-section_in_Mb_at_every_0.5_eV_from_528_eV": {"r²SCAN, whole hole": "0.00 0.00 0.00 0.00 0.01 0.04 0.10 0.25 0.46 0.73 1.05 1.14 0.87 0.53 0.44 0.56 0.70 0.74 0.72 0.75 0.78 0.74 0.69 0.64 0.52 0.42 0.34 0.30 0.31 0.34 0.35 0.36 0.38 0.38 0.36 0.34 0.33 0.34 0.34 0.35 0.39", "r²SCAN, half a hole": "0.00 0.00 0.00 0.01 0.03 0.08 0.17 0.29 0.44 0.74 1.10 1.24 0.90 0.57 0.58 0.76 0.86 0.81 0.80 0.86 0.90 0.92 0.92 0.83 0.69 0.54 0.43 0.41 0.42 0.41 0.41 0.43 0.44 0.43 0.40 0.39 0.38 0.36 0.36 0.40 0.45", "LAK, whole hole": "0.00 0.00 0.00 0.00 0.01 0.04 0.11 0.26 0.46 0.72 1.02 1.09 0.86 0.54 0.47 0.58 0.68 0.70 0.67 0.71 0.74 0.69 0.65 0.60 0.49 0.40 0.34 0.30 0.31 0.34 0.35 0.36 0.37 0.37 0.36 0.34 0.33 0.33 0.33 0.34 0.39"}, "peaks_in_eV_(and_Mb)": {"r²SCAN, whole hole": "533.3 (1.15), 537.9 (0.79), 544.3 (0.38)", "r²SCAN, half a hole": "533.4 (1.25), 536.0 (0.86), 538.7 (0.93)", "LAK, whole hole": "533.3 (1.10), 537.9 (0.74), 544.2 (0.37)"}, "edge_eV": {"r²SCAN, whole hole": 531.5, "r²SCAN, half a hole": 531.34, "LAK, whole hole": 531.47}, "mean_energy_eV": {"r²SCAN, whole hole": 538.28, "r²SCAN, half a hole": 538.36, "LAK, whole hole": 538.26}}, "absorption_with_the_defect": {"cross-section_in_Mb_at_every_0.5_eV_from_528_eV": {"r²SCAN, whole hole": "0.00 0.00 0.00 0.01 0.04 0.11 0.23 0.39 0.63 0.84 0.81 0.67 0.50 0.45 0.54 0.63 0.65 0.65 0.66 0.65 0.66 0.66 0.65 0.68 0.64 0.52 0.44 0.44 0.46 0.45 0.43 0.41 0.40 0.39 0.38 0.37 0.35 0.32 0.33 0.39 0.43", "r²SCAN, half a hole": "0.00 0.00 0.01 0.03 0.09 0.17 0.26 0.41 0.66 0.85 0.88 0.72 0.56 0.56 0.70 0.78 0.72 0.71 0.69 0.70 0.76 0.77 0.79 0.84 0.79 0.64 0.58 0.58 0.57 0.54 0.51 0.49 0.46 0.44 0.45 0.43 0.38 0.36 0.41 0.45 0.47", "LAK, whole hole": "0.00 0.00 0.00 0.01 0.05 0.12 0.24 0.39 0.63 0.81 0.78 0.66 0.52 0.48 0.54 0.61 0.62 0.63 0.64 0.61 0.62 0.62 0.62 0.64 0.60 0.50 0.44 0.44 0.47 0.45 0.42 0.41 0.39 0.39 0.38 0.36 0.33 0.31 0.32 0.39 0.42"}, "peaks_in_eV_(and_Mb)": {"r²SCAN, whole hole": "532.6 (0.85), 539.5 (0.68), 542.1 (0.46)", "r²SCAN, half a hole": "532.8 (0.89), 535.4 (0.78), 539.6 (0.85)", "LAK, whole hole": "532.6 (0.82), 536.8 (0.64), 539.5 (0.64), 542.0 (0.47)"}, "edge_eV": {"r²SCAN, whole hole": 531.05, "r²SCAN, half a hole": 530.94, "LAK, whole hole": 531.03}, "mean_energy_eV": {"r²SCAN, whole hole": 538.53, "r²SCAN, half a hole": 538.62, "LAK, whole hole": 538.51}}, "change_from_the_perfect_film_eV": {"edge": {"r²SCAN, whole hole": -0.45, "r²SCAN, half a hole": -0.4, "LAK, whole hole": -0.44}, "mean energy": {"r²SCAN, whole hole": 0.25, "r²SCAN, half a hole": 0.26, "LAK, whole hole": 0.25}}, "run_times": ["r²SCAN ground state, with core levels and field gradients, in VASP, 2 runs (167 to 168 atoms): 438 to 690 s each on 16 vCPUs (AMD EPYC, Intel Xeon).", "r²SCAN single point with a core hole, and its absorption at that density, in VASP, 2 runs (167 to 168 atoms): 1,497 to 1,824 s each on 16 vCPUs (AMD EPYC).", "r²SCAN single point with half a core hole, and its absorption at that density, in VASP, 2 runs (167 to 168 atoms): 2,161 to 2,548 s each on 16 vCPUs (AMD EPYC, Intel Xeon).", "LAK single point with a core hole, and its absorption at that density, in VASP, 2 runs (167 to 168 atoms): 2,831 to 4,698 s each on 16 vCPUs (AMD EPYC).", "LAK ground state, with core levels and field gradients, in VASP, 2 runs (167 to 168 atoms): 540 to 721 s each on 16 vCPUs (AMD EPYC, Intel Xeon)."]}